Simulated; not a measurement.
{"formula": "CrMnPt2", "space_group": "Pmmm", "property": "magnetic ground state among collinear orders", "method": {"name": "r²SCAN", "program": "dft", "known_error": "On metals of V to Ni other than oxides and halides in our tests, it told rightly whether a magnet has a net moment or is an antiferromagnet in 82 of 96, made strong magnets' net moments 14% too large on average, and gave moments to 13 of 22 that have no magnetic order. Its competing phases and elements may have used any of our builds. Put on one zero, their energies agreed within 0.13 meV per atom in nine of ten, but about one magnetic run in fifty ended in another state."}, "notes": ["The moments are spins alone, and a site's is that within a sphere whose radius is about 0.4 of its atom's shortest bond.", "The values with spin–orbit coupling rest on a further run, with no atom moved and the spins started along c. All the others leave it out.", "r²SCAN puts the magnetic metals Cr, Fe and Co too low in energy beside many of their compounds, so one that has been made can seem unstable, most of all where that element is among its competing phases.", "Plain r²SCAN's moments in the antiferromagnetic metals that we tested were about right where the measured ones are large, but 1 to 2 μB too high where those are about 2 μB or less. Plain r²SCAN also gives moments, small or large, to many metals that have no magnetic order."], "caution": "Some of these results are doubtful; see the notes after them.", "values": {"magnetic_order": "antiferromagnetic", "kind_of_order_is_decided_in_this_method": true, "net_moment_μB_per_formula_unit": 0.0, "site_moments_μB": {"Cr": [3.18, -3.18], "Mn": [3.94, -3.94]}, "with_spin_orbit": {"sizes_of_spin_moments_μB": {"Cr": 3.17, "Mn": 3.93}}, "without_it_on_the_same_k_points": {"sizes_of_spin_moments_μB": {"Cr": 3.19, "Mn": 3.94}}, "list_of_orders": [{"order": "the ground state's order (spins opposed in all of the Cr–Mn pairs at 2.77 Å, all of the Cr–Cr pairs at 2.78 Å and none at 3.77 Å)", "energy_meV_per_magnetic_atom": -437}, {"order": "spins opposed in all of the Cr–Mn pairs at 2.77 Å, all of the Cr–Cr pairs at 2.78 Å and all at 3.77 Å", "energy_meV_per_magnetic_atom": -256}, {"order": "Cr opposed to Mn (spins opposed in all of the Cr–Mn pairs at 2.77 Å, none of the Cr–Cr pairs at 2.78 Å and none at 3.77 Å)", "energy_meV_per_magnetic_atom": -244}, {"order": "parallel spins", "energy_meV_per_magnetic_atom": 0}]}, "structure": {"cell": {"a": 2.776, "b": 3.765, "c": 5.547}, "sites": [["Cr", "1a", 0, 0, 0], ["Mn", "1c", 0, 0, 0.5], ["Pt", "2t", 0.5, 0.5, 0.2506]], "relaxed_in": "r²SCAN", "starting_structure": "a calculated one from the Alexandria database"}, "ground_state": {"method": "r²SCAN", "program": "dft", "energy_above_hull_meV_per_atom": 30}, "notes_on_the_results": {"notes": ["By their coarse meshes of k-points, the list's energies can be several meV off.", "The crystal lies 30 meV per atom above another structure of this formula, one from our own calculations in space group P4/mmm.", "Spins are opposed in all of the Cr–Mn pairs at 2.77 Å and in all of the Cr–Cr pairs at 2.78 Å. The spins form alternating (102) layers, 2.0 Å apart.", "This is the lowest state found from 20 collinear starts. The list's distances and energies, per Cr or Mn atom, are from rougher runs with fewer k-points, on one structure close to the final one. With the two compared states relaxed and with the full k-points, this state lies 325 meV per Cr or Mn atom below parallel spins. The list leaves out further states, from −147 up."]}}